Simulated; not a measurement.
{"formula": "Ca8AgAu2", "space_group": "Cm", "property": "relaxed structure and formation energy", "method": {"name": "r²SCAN", "program": "dft", "known_error": "On alloys and other crystals with few anions or none in our tests, it missed measured formation enthalpies by 0.05 eV per atom and volumes by 1.5% on average. Its competing phases and elements may have used any of our builds. Put on one zero, their energies agreed within 0.13 meV per atom in nine of ten, but about one magnetic run in fifty ended in another state."}, "notes": ["A learned potential took the relaxation's first steps, and DFT finished it. No distortion of lower symmetry was looked for, except any that an order of spins or orbitals brings, so the crystal may be unstable against one.", "The values with spin–orbit coupling rest on a further run, with no atom moved. All the others leave it out.", "The hull is built from a list of measured and predicted phases of these elements, in the same method. Most of those were relaxed by a learned potential and then loosely by DFT, which in a few left the potential's cell as it was.", "In our tests the cohesive energies of 22 transition metals missed by 0.4 eV per atom on average, and a compound carries its elements' errors in proportion.", "The states at the Fermi level are averaged over about 0.1 eV.", "A label such as Ca1 counts that element's sites, in the structure's order.", "The formation energy is relative to fcc Ca, fcc Ag and fcc Au.", "Our list of phases has no other structure of this formula, so none was compared."], "structure": {"cell": {"a": 9.175, "b": 13.315, "c": 6.126, "beta": 105.97}, "sites": [["Ca", "2a", 0, 0, 0], ["Ca", "2a", 0.2639, 0, 0.6154], ["Ca", "4b", 0.1283, 0.2714, 0.8032], ["Ca", "4b", 0.3309, 0.3687, 0.3935], ["Ca", "4b", 0.4293, 0.1322, 0.2042], ["Ag", "2a", 0.6334, 0, 0.9536], ["Au", "4b", 0.1325, 0.1857, 0.3109]], "relaxed_in": "r²SCAN", "before_relaxation": {"source": "a calculated one from the Alexandria database", "space_group": "Cm", "cell": {"a": 9.203, "b": 13.54, "c": 6.061, "beta": 106.37}, "sites": [["Ca", "2a", 0, 0, 0], ["Ca", "2a", 0.26, 0, 0.6185], ["Ca", "4b", 0.1267, 0.2707, 0.8059], ["Ca", "4b", 0.3303, 0.3699, 0.3953], ["Ca", "4b", 0.4266, 0.1307, 0.2075], ["Ag", "2a", 0.6301, 0, 0.948], ["Au", "4b", 0.1306, 0.187, 0.3115]]}}, "values": {"formation_energy_eV_per_atom": -0.359, "energy_above_hull_meV_per_atom": 70, "cohesive_energy_eV_per_atom": 2.76, "band_gap_eV": 0.0, "states_at_fermi_level_per_eV_per_atom": 0.78, "unenhanced_sommerfeld_coefficient_mJ_per_K2_per_mol_of_atoms": 1.85, "density_g_per_cm3": 3.8, "volume_Å3_per_atom": 32.71, "magnetic_order": "none", "formation_energy_with_spin_orbit_eV_per_atom": -0.369, "band_gap_with_spin_orbit_eV": 0.0, "states_at_fermi_level_with_spin_orbit_per_eV_per_atom": 0.76, "dimensions_of_bonding": 3, "is_polar": true, "nearest_neighbours_Å": {"Ca–Au": 3.0, "Ca–Ag": 3.18}, "neighbours": {"Ca1 and Ca2": "2 Au at 3.13 to 3.15 Å, 1 Ag at 3.30 to 3.45 Å and 10 Ca at 3.65 to 4.21 Å", "Ca3": "1 Ag at 3.18 Å, 2 Au at 3.23 and 3.30 Å and 8 Ca at 3.66 to 4.09 Å", "Ca4 and Ca5": "2 Au at 3.00 to 3.05 Å, 1 Ag at 3.25 to 3.30 Å and 8 Ca at 3.50 to 4.01 Å", "Ag": "8 Ca at 3.18 to 3.45 Å", "Au": "8 Ca at 3.00 to 3.30 Å [square antiprism]"}, "lowest_mixture_of_other_formulas": [{"formula": "Ca5Au2", "space_group": "C2/c", "share_of_atoms": 0.636, "formation_energy_eV_per_atom": -0.573, "structure_is_from": "the Materials Project"}, {"formula": "Ca3Ag", "space_group": "Pnma", "share_of_atoms": 0.364, "formation_energy_eV_per_atom": -0.178, "structure_is_by_analogy": true}], "energy_above_that_mixture_meV_per_atom": 70}, "notes_on_the_results": {"notes": ["No lower state came from starting with parallel or opposed spins. The first, coarse run had moments, which died in the relaxation."]}, "run_times": {"relaxation_and_ground_state": ["The learned potential PET-MAD, first guess at the structure, which DFT may not use (11 atoms): 14 s on 4 vCPUs (AMD EPYC).", "r²SCAN single point, 2 runs (11 atoms): 25 s (96 k-points, light settings) and 41 s (24 k-points, spin-polarised) on 4 vCPUs (AMD EPYC).", "r²SCAN single point, 12 runs (11 atoms): from 23 s to 46 s (both of those: 96 k-points, spin-polarised, light settings) on 16 vCPUs (AMD EPYC), summing to 6.0 min.", "r²SCAN relaxation, 2 runs (11 atoms, 135 k-points, spin-polarised, 5 steps): 1.8 to 1.9 min each on 16 vCPUs (AMD EPYC).", "r²SCAN single point with band energies (11 atoms, 150 k-points, bands at 186 k-points): 27 s on 16 vCPUs (AMD EPYC).", "r²SCAN single point with density of states (11 atoms, 75 k-points, 600-point k-mesh for the density of states): 18 s on 16 vCPUs (AMD EPYC).", "r²SCAN+SOC single point with density of states (11 atoms, 75 k-points, 600-point k-mesh for the density of states): 70 s on 16 vCPUs (AMD EPYC).", "Together these used 3.2 vCPU-hours."]}}